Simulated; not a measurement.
{"series": "Nb on Pb's site in different crystals", "what_changes": "the host, in order of its band gap", "about": "These values are gathered from the members' own records, and the series may have further members that aren't given here. A pair of members is compared in the methods that have both. The methods disagree on it if two put it in opposite orders, each by more than any stated margin, and it's otherwise too close to tell if one is within that margin. Signs are counted likewise. A percentage is null where the mean size is within the margin. Agreement between methods doesn't show that they're right.", "quantities": [{"quantity": "the donor level, at which it stops being positive, in eV below the conduction-band bottom", "methods_and_checks": ["Each member is one guest atom in a supercell at one k-point, corrected for the cell's size, and usually by a larger cell in r²SCAN, which in narrow gaps has four. With VASP its structures were searched for in PBEsol and relaxed in r²SCAN, with rVV10 where that is named. The hybrids HSE06 and DD-RSH-CAM, in our DFT code, start mainly from those and from each other's, and r²SCAN's levels are set against HSE06's band edges, so the three aren't independent. Spin–orbit coupling is left out. Where an element has several sites, members may be on different ones. A value that isn't settled is left out, and the members' own records have further doubts. On 104 measured levels r²SCAN was 14% of the gap off on average, which passed our mark. It missed on 3d metals on a site and in Ge. On 105 measured levels HSE06 was 13% of the gap off on average, which passed our mark. It missed on 3d metals on a site, on interstitials and in Ge. On 98 measured levels DD-RSH-CAM was 16% of the gap off on average, which passed our mark. It missed on 3d metals on a site, on interstitials, in Ge, on single acceptors, on interstitial hydrogen and on 3d metals. The tests of the method as it's run here weren't blind: the calculation, and our rules for which values count, were refined after results on those cases had been seen, though nothing was fitted to them. In earlier blind tests against measurement, all three passed our mark on hydrogen and missed it on single donors, and r²SCAN passed it on 3d metals and missed it on single acceptors. A level in the gap is never negative, so the tally of signs says nothing here."], "members": [{"member": "PbSe (Fm-3m)", "note": "None is counted, though there may be one, in r²SCAN+rVV10. It isn't settled in HSE06 and DD-RSH-CAM."}, {"member": "PbS (Fm-3m)", "note": "A hydrogen-like model gives it in r²SCAN+rVV10. It isn't settled in HSE06 and DD-RSH-CAM.", "r²SCAN+rVV10": 0.0}, {"member": "PbTiO3 (P4mm)", "note": "None is counted, though there may be one, in r²SCAN. It isn't settled in HSE06 and DD-RSH-CAM."}, {"member": "Pb2ZrTiO6 (R3m)", "r²SCAN": 0.65, "HSE06": 0.76, "DD-RSH-CAM": 1.12}, {"member": "PbZrO3 (Pbam)", "note": "It is (+1/−5) in r²SCAN and HSE06. It isn't settled in DD-RSH-CAM. The host is probably unstable at 0 K.", "r²SCAN": 0.33, "HSE06": 0.39}], "agreement": {"margin": 0.05, "all methods": {"on_each_member's_sign": {"agree": 2, "disagree": 0}, "on_each_pair's_order": {"agree": 1, "disagree": 0}}, "HSE06 against r²SCAN": {"on_each_member's_sign": {"agree": 2, "disagree": 0}, "on_each_pair's_order": {"agree": 1, "disagree": 0}, "mean_difference": 0.085, "mean_absolute_difference_as_percent_of_the_mean_size": 17.3, "mean_absolute_difference_in_changes_between_members_as_percent_of_their_mean_size": 15.6}}}, {"quantity": "the acceptor level, at which it turns negative, in eV above the valence-band top", "methods_and_checks": ["Each member is one guest atom in a supercell at one k-point, corrected for the cell's size, and usually by a larger cell in r²SCAN, which in narrow gaps has four. With VASP its structures were searched for in PBEsol and relaxed in r²SCAN, with rVV10 where that is named. The hybrids HSE06 and DD-RSH-CAM, in our DFT code, start mainly from those and from each other's, and r²SCAN's levels are set against HSE06's band edges, so the three aren't independent. Spin–orbit coupling is left out. Where an element has several sites, members may be on different ones. A value that isn't settled is left out, and the members' own records have further doubts. On 104 measured levels r²SCAN was 14% of the gap off on average, which passed our mark. It missed on 3d metals on a site and in Ge. On 105 measured levels HSE06 was 13% of the gap off on average, which passed our mark. It missed on 3d metals on a site, on interstitials and in Ge. On 98 measured levels DD-RSH-CAM was 16% of the gap off on average, which passed our mark. It missed on 3d metals on a site, on interstitials, in Ge, on single acceptors, on interstitial hydrogen and on 3d metals. The tests of the method as it's run here weren't blind: the calculation, and our rules for which values count, were refined after results on those cases had been seen, though nothing was fitted to them. In earlier blind tests against measurement, all three passed our mark on hydrogen and missed it on single donors, and r²SCAN passed it on 3d metals and missed it on single acceptors. A level in the gap is never negative, so the tally of signs says nothing here."], "members": [{"member": "PbSe (Fm-3m)", "note": "None is counted, though there may be one, in each method."}, {"member": "PbS (Fm-3m)", "note": "None is counted, though there may be one, in r²SCAN+rVV10. It isn't settled in HSE06 and DD-RSH-CAM."}, {"member": "PbTiO3 (P4mm)", "note": "None is counted, though there may be one, in each method."}, {"member": "Pb2ZrTiO6 (R3m)", "r²SCAN": 3.31, "HSE06": 3.48, "DD-RSH-CAM": 4.02}, {"member": "PbZrO3 (Pbam)", "note": "It is (+1/−5) in r²SCAN and HSE06. It isn't settled in DD-RSH-CAM. The host is probably unstable at 0 K.", "r²SCAN": 3.53, "HSE06": 3.54}], "agreement": {"margin": 0.05, "all methods": {"on_each_member's_sign": {"agree": 2, "disagree": 0}, "on_each_pair's_order": {"agree": 1, "disagree": 0}}, "HSE06 against r²SCAN": {"on_each_member's_sign": {"agree": 2, "disagree": 0}, "on_each_pair's_order": {"agree": 1, "disagree": 0}, "mean_difference": 0.09, "mean_absolute_difference_as_percent_of_the_mean_size": 2.6, "mean_absolute_difference_in_changes_between_members_as_percent_of_their_mean_size": 72.7}}}, {"quantity": "formation energy from the elements at 0 K, with the Fermi level in mid-gap, in eV", "methods_and_checks": ["The guest comes from its element at 0 K, and any atom that it replaces returns to its own, so no compound limits their chemical potentials. The Fermi level is in the middle of HSE06's gap, and each method has its own lowest charge there. The elements have r²SCAN's structures and magnetic orders in each method, but for weak moments and moves worth under 0.05 eV, and any change that r²SCAN found in a larger supercell is added in each. Unless it's noted otherwise, the r²SCAN and rev-vdW-DF2 values are VASP's, shifted by our DFT code's difference from it on single points in r²SCAN. The HSE06 value comes from the same code and supercells as its levels, with no dispersion forces. The rev-vdW-DF2 value comes from single points in VASP on r²SCAN's structures and spins, at each charge within 0.5 eV of the lowest in r²SCAN. HSE06's and rev-vdW-DF2's formation energies haven't been checked against measurements."], "members": [{"member": "PbSe (Fm-3m)", "note": "The charge in mid-gap is +3 in r²SCAN+rVV10, +2 in HSE06, +3 in rev-vdW-DF2. HSE06's value rests on elemental Nb, and a hybrid is poorly suited to a metal with partly filled d bands.", "r²SCAN+rVV10": 0.2, "HSE06": 0.02, "rev-vdW-DF2": 0.2}, {"member": "PbS (Fm-3m)", "r²SCAN+rVV10": -0.64, "rev-vdW-DF2": -0.49}, {"member": "PbTiO3 (P4mm)", "note": "HSE06's value rests on elemental Nb, and a hybrid is poorly suited to a metal with partly filled d bands.", "r²SCAN": -2.38, "HSE06": -2.58, "rev-vdW-DF2": -2.05}, {"member": "Pb2ZrTiO6 (R3m)", "note": "HSE06's value rests on elemental Nb, and a hybrid is poorly suited to a metal with partly filled d bands.", "r²SCAN": -2.25, "HSE06": -2.49, "rev-vdW-DF2": -2.01}, {"member": "PbZrO3 (Pbam)", "note": "HSE06's value rests on elemental Nb, and a hybrid is poorly suited to a metal with partly filled d bands. The host is probably unstable at 0 K.", "r²SCAN": -2.66, "HSE06": -2.66, "rev-vdW-DF2": -2.3}], "agreement": {"margin": 0.1, "all methods": {"on_each_member's_sign": {"agree": 4, "disagree": 0, "too_close_to_tell": 1}, "on_each_pair's_order": {"agree": 5, "disagree": 0, "too_close_to_tell": 2}}, "HSE06 against rev-vdW-DF2": {"on_each_member's_sign": {"agree": 3, "disagree": 0, "too_close_to_tell": 1}, "on_each_pair's_order": {"agree": 4, "disagree": 0, "too_close_to_tell": 2}, "mean_difference": -0.388, "mean_absolute_difference_as_percent_of_the_mean_size": 23.6, "mean_absolute_difference_in_changes_between_members_as_percent_of_their_mean_size": 15.5}, "r²SCAN against rev-vdW-DF2": {"on_each_member's_sign": {"agree": 3, "disagree": 0}, "on_each_pair's_order": {"agree": 2, "disagree": 0, "too_close_to_tell": 1}, "mean_difference": -0.31, "mean_absolute_difference_as_percent_of_the_mean_size": 14.6, "mean_absolute_difference_in_changes_between_members_as_percent_of_their_mean_size": 41.4}, "r²SCAN+rVV10 against rev-vdW-DF2": {"on_each_member's_sign": {"agree": 2, "disagree": 0}, "on_each_pair's_order": {"agree": 1, "disagree": 0}, "mean_difference": -0.075, "mean_absolute_difference_as_percent_of_the_mean_size": 21.7, "mean_absolute_difference_in_changes_between_members_as_percent_of_their_mean_size": 21.7}}}]}